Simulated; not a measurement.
{"formula": "Ba3F8", "space_group": "Cm", "property": "orbital make-up of the electronic states", "method": {"name": "r²SCAN, with Löwdin's projections of the states", "program": "our DFT code", "known_error": "In our tests on 61 crystals, our DFT code and VASP agreed within 0.05 eV on a centre and 1 point on a share nine times in ten, but another choice of orbitals often changes a share by 10 to 60% of itself, and typically moves a centre by 0.1 eV, or by 0.3 for an early metal's d and 0.7 for a metal's p."}, "notes": ["Our DFT code projects the states on free atoms' orbitals, made orthogonal by Löwdin's method, and our own script averages over energy, so counts and shares are approximate.", "A shell's centre is the mean energy of the middle 80% of its filled states, over all its element's atoms, and its marks are the means around their 10% and 90% points. Its count includes its share of the bonds, so a formally empty shell has one too.", "What a shell has below the lowest energy that is counted, as in the 2s bands of N, O and F, is left out, so its count can be short.", "Energies are from the valence-band top, and states are counted down to −12 eV, or −17 for Ba 5p. A shell may have gaps between its marks, so its centre is a mean and needn't be a level. Weight in a distant band can pull a mark far out, and the centre too.", "The shares of the highest filled and the lowest empty state are means over any states that are degenerate with them. Those within 0.3 eV can differ, since a flatter band nearby can outweigh that state.", "The rest of the states lies in shells that aren't named, such as most elements' outer s, or in no orbital, as between the atoms. Most metals' empty p shells aren't projected on, so their neighbours' counts and shares take in part of that weight.", "The empty d shell of Ba is projected on for the shares, and not for the counts.", "The d shell of Ba is wide enough to take in part of the neighbours' states, so its weight in the filled states can be too high.", "These states are calculated without spin–orbit coupling, which would split Ba 5p.", "The remaining notes are on the crystal's structure and ground state.", "Where the moments lie on non-metals, the gap in r²SCAN can be far narrower than a hybrid functional's.", "r²SCAN can choose the wrong magnetic order, or give one to a crystal that really has none."], "caution": "The crystal's structure or ground state is in some doubt; see the notes after the results.", "values": {"filled_shells": {"Ba 5p": {"electrons_per_atom": 5.9, "centre_eV": -8.49, "lower_mark_eV": -8.7, "upper_mark_eV": -7.3}, "F 2p": {"electrons_per_atom": 5.6, "centre_eV": -1.25, "lower_mark_eV": -3.1, "upper_mark_eV": -0.3}}, "shares_within_0.3_eV_of_the_valence_band_top_percent": {"F 2p": 95, "Ba 5d": 1, "the rest": 4}, "shares_within_0.3_eV_of_the_conduction_band_bottom_percent": {"F 2p": 96, "Ba 5d": 2, "the rest": 2}, "shares_of_the_highest_filled_state_percent": {"F 2p": 94, "Ba 5d": 1, "the rest": 5}, "shares_of_the_lowest_empty_state_percent": {"F 2p": 94, "Ba 5d": 2, "the rest": 4}, "other_spins_edge_below_the_valence_band_top_eV": 0.06, "other_spins_edge_above_the_conduction_band_bottom_eV": 6.18, "top_and_bottom_have_opposite_spins": false}, "structure": {"cell": {"a": 7.738, "b": 11.626, "c": 4.328, "beta": 94.58}, "sites": [["Ba", "2a", 0, 0, 0], ["Ba", "4b", 0.0308, 0.3181, 0.4941], ["F", "2a", 0.4301, 0, 0.1047], ["F", "2a", 0.6386, 0, 0.8808], ["F", "4b", 0.1124, 0.2192, 0.0089], ["F", "4b", 0.2144, 0.0832, 0.5301], ["F", "4b", 0.3554, 0.3732, 0.4862]], "relaxed_in": "r²SCAN", "starting_structure": "a calculated one from the Alexandria database"}, "ground_state": {"method": "r²SCAN", "program": "our DFT code", "energy_above_hull_meV_per_atom": 74, "magnetic_order": "ferromagnetic", "kind_of_order_is_decided_in_this_method": false}, "notes_on_the_results": {"notes": ["The highest energy at which Ba 5p holds most of the states is −8.23 eV, and the next band begins 3.35 eV above that.", "The remaining notes are on the crystal's structure and ground state.", "The magnetic order is undecided, since the lowest states are too close to rank with confidence."]}, "run_times": {"this_property": ["Our DFT code, r²SCAN single point with density of states, 2 runs (11 atoms, 96 k-points, 1,053-point k-mesh for the density of states, spin-polarised): 56 to 66 s each on 16 vCPUs (AMD EPYC).", "Of these, the runs added for the analysis of the shells (methods run: r²SCAN) used 15 vCPU-minutes.", "Of these, the runs added for the analysis of the band edges (methods run: r²SCAN) used 18 vCPU-minutes.", "A calculation may also rest on runs that weren't added for it."]}}